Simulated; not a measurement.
{"formula": "PdV2Se6", "space_group": "C2/m", "property": "plasma frequency and Fermi velocity", "method": {"name": "r²SCAN+rVV10", "program": "The DFT code and BoltzTraP2 26.3.1", "known_error": "In our tests on 28 metals, its plasma frequencies missed the measured ones by 13% in the median and were mostly too high, most of all in the magnets Fe and FeSn, at 1.7 and 2.6 times the measured."}, "notes": ["BoltzTraP2 interpolated the bands from 908 irreducible k-points. The sums over the Fermi surface are at 300 K, without spin–orbit coupling. The plasma frequency is Drude's, unscreened. All electrons are taken to have one mean free path λ, which isn't calculated. Correlations that make electrons heavier are left out."], "structure": {"cell": {"a": 12.412, "b": 3.212, "c": 10.173, "beta": 115.81}, "sites": [["Pd", "2a", 0, 0, 0], ["V", "4i", 0.3235, 0, 0.7085], ["Se", "4i", 0.0094, 0, 0.2457], ["Se", "4i", 0.218, 0, 0.132], ["Se", "4i", 0.3345, 0, 0.4569]], "relaxed_in": "r²SCAN+rVV10", "starting_structure": "a calculated one, made by putting other elements into a structure from the Materials Project or the Crystallography Open Database and relaxing it with the learned potential PET-OMat"}, "values": {"plasma_frequency_eV": 1.88, "rms_fermi_velocity_1e5_m_per_s": 3.28, "resistivity_times_mean_free_path_1e-16_ohm_m2": 49.8, "lowest_plasma_frequency_eV": 0.56, "highest_plasma_frequency_eV": 2.89, "resistivity_times_mean_free_path_along_best_axis_1e-16_ohm_m2": 23.5, "resistivity_times_mean_free_path_along_worst_axis_1e-16_ohm_m2": 327}, "ground_state": {"method": "r²SCAN+rVV10", "program": "dft", "energy_above_hull_meV_per_atom": 51, "magnetic_order": "none"}, "notes_on_the_results": {"notes": ["The plasma frequency is 2.89 eV along b, 1.39 at 16° from the normal to the ab plane and 0.56 at 16° from a, with a root mean square of 1.88. On their own k-mesh, these sums have 0.25 states per eV and atom at the Fermi level.", "The resistivity times λ is 23.5 × 10⁻¹⁶ Ω m² along b, 68.8 at 15° from the normal to the ab plane and 327 at 15° from a, with a harmonic mean of 49.8."]}, "run_times": {"this_property": ["r²SCAN+rVV10 single point with band energies, 5 runs (9 atoms, 288 k-points): from 13 s (bands at 125 k-points) to 33 s (bands at 326 k-points) on 16 vCPUs, summing to 98 s.", "BoltzTraP2, band interpolation and Boltzmann transport, 3 runs (9 atoms, 3 bands): from 2 s (125 irreducible k-points) to 4 s (908 irreducible k-points) on 4 vCPUs, summing to 9 s.", "Together these used 27 vCPU-minutes."]}}